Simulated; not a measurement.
{"formula": "Bi3InMo2O12", "space_group": "C2/c", "property": "point defect", "of": {"defect": "Mo on In's site"}, "method": {"name": "HSE06 supercell at one k-point, with the atoms held where r²SCAN left them after a search in PBEsol, and corrected for its size", "program": "VASP 6.6.1, with our DFT code for the band gap and the permittivities, and pydefect 0.10.1 for the correction"}, "notes": ["Charges from +3 to −1 were calculated, in a supercell of 72 atoms whose images lie 10.6 Å apart. There, at one mean-value k-point, away from Γ, VASP relaxed 21 defect structures with PBEsol, and then, with r²SCAN, the best at each charge that the defect held. A relaxation stops, often at its first step in the second functional, once it is predicted to gain under 4 meV more in the first or 8 meV in the second, and that gain is counted. One that runs out of steps may have up to 50 meV left. The size correction (after Kumagai and Oba) uses a static permittivity of 21 to 27 by axis.", "Where Mo has a partly filled d or f shell, its levels are less sure, since its structures and spins come from semilocal functionals, and a hybrid too can misplace such a shell.", "Each charge's spin was chosen at a k-point that splits degenerate levels, and in PBEsol unless another came close there, so a higher one may be the true one. Only the nearest neighbours are listed, so longer bonds may be left out.", "The remaining notes are on the crystal's structure and ground state.", "With spin–orbit coupling a gap in r²SCAN is usually too narrow, so it needn't be nearer the real one than the gap without."], "caution": "Some of these results are doubtful; see the notes after them.", "values": {"host_band_gap_eV": 3.96, "stable_charges": [3, 2, 1, 0], "transition_levels": [{"charges": "+3/+2", "above_valence_band_eV": 2.2, "below_conduction_band_eV": 1.75}, {"charges": "+2/+1", "above_valence_band_eV": 2.42, "below_conduction_band_eV": 1.53}, {"charges": "+1/0", "above_valence_band_eV": 3.02, "below_conduction_band_eV": 0.93}]}, "structure": {"cell": {"a": 17.058, "b": 11.62, "c": 5.37, "beta": 104.87}, "sites": [["Bi", "4e", 0, 0.1601, 0.25], ["Bi", "8f", 0.1563, 0.3822, 0.4352], ["In", "4e", 0, 0.5937, 0.25], ["Mo", "8f", 0.1683, 0.1276, 0.9274], ["O", "8f", 0.0516, 0.2921, 0.5255], ["O", "8f", 0.0854, 0.477, 0.0869], ["O", "8f", 0.0957, 0.0428, 0.7197], ["O", "8f", 0.1159, 0.2146, 0.118], ["O", "8f", 0.2163, 0.2126, 0.7381], ["O", "8f", 0.2466, 0.045, 0.1326]], "relaxed_in": "r²SCAN", "starting_structure": "a guess, made by putting other elements into another crystal's structure, and relaxing or resizing it with learned potentials"}, "ground_state": {"method": "r²SCAN", "program": "our DFT code", "energy_above_hull_meV_per_atom": 0, "magnetic_order": "none"}, "notes_on_the_results": {"notes": ["VASP then ran HSE06 on four of the defect's structures and on the perfect cell, with the atoms held. Those are the states that were stable in r²SCAN or might become so, with any other spin that lay lowest in PBEsol but that neither of the two could hold, and the hybrid hasn't tested any other charge. The valence-band top is the perfect cell's highest level, moved by r²SCAN's step from its k-point to the true top, and the gap of 4.0 eV is HSE06's by our DFT code. These values leave out spin–orbit coupling, which narrows the ground state's gap by 0.15 eV.", "As the Fermi level rises through the gap, the defect's charge goes from +3 to +2, then +1, then 0. (+3/+2) lies 2.20 eV above the valence-band top and 1.75 eV below the conduction-band bottom. (+2/+1) lies 2.42 eV above the valence-band top and 1.53 eV below the conduction-band bottom. (+1/0) lies 3.02 eV above the valence-band top and 0.93 eV below the conduction-band bottom. No negative state was found to be stable in the gap.", "Counting from the valence-band top, the study from r²SCAN's energies, in the same gap, has (+3/+2) at 2.40 eV; (+2/+1) at 2.59 eV; (+1/0) at 3.14 eV.", "At a charge of +3, it has 6 O at 1.77 to 2.36 Å, where In had 6 O at 2.13 to 2.32 Å. At a charge of +2, with one unpaired electron and 87% of the atoms' spin on one Mo, it has 6 O at 1.91 to 2.25 Å, where In had 6 O at 2.13 to 2.32 Å. At a charge of +1, with two unpaired electrons and 90% of the atoms' spin on one Mo, it has 6 O at 2.00 to 2.21 Å, where In had 6 O at 2.13 to 2.32 Å. At a charge of 0, with three unpaired electrons and 92% of the atoms' spin on one Mo, it has 6 O at 2.12 to 2.19 Å, where In had 6 O at 2.13 to 2.32 Å.", "At a charge of +3, HSE06 leaves a force of 1.2 eV/Å, net of any in the perfect cell, on an atom, so that state might gain up to some tenths of an eV by relaxing.", "The charge +2 is stable by only 0.11 eV, which is within this method's error, so it may not be stable at all. In such a compound of Bi and Mo, HSE06's gap may be too wide as well as too narrow, and the levels' depths err with it.", "The remaining notes are on the crystal's structure and ground state.", "The ground state's band edges weren't searched for again with spin–orbit coupling, so its gap with that may be too wide.", "Without spin–orbit coupling, a wide gap in r²SCAN of an oxide of Bi is typically within about 10% of the measured edge of absorption."], "on_the_method": {"known_error": "This sort of defect wasn't checked systematically, but donors' levels deeper than 0.1 eV were 0.3 eV from measured ones on average, and anion vacancies' 0.5 eV."}}, "run_times": {"this_property": ["Our DFT code, r²SCAN single point (36 atoms, 24 k-points): 15 s on 4 vCPUs (AMD EPYC).", "Our DFT code, r²SCAN single point (36 atoms, 105 k-points): 13 s on 16 vCPUs (AMD EPYC).", "Our DFT code, HSE06 single point with band energies (36 atoms, 12 k-points, bands at 4 k-points): 4.5 min on 16 vCPUs (Intel Xeon).", "Our DFT code, r²SCAN single point with band energies (36 atoms, 45 k-points, bands at 4 k-points): 21 s on 16 vCPUs (Intel Xeon).", "Our DFT code, r²SCAN DFPT Γ-point phonons, permittivity and Born charges with their ground state (36 atoms, 24 k-points, further k-points of its own for the field's response): 4.0 min on 16 vCPUs (Intel Xeon).", "pydefect, finite-size charge corrections, 24 runs: 2 to 4 s each on 4 vCPUs, summing to 55 s.", "Its runs, timed or not, include those on the perfect crystal, and the semilocal search for the defect's structures."]}}